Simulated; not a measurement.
{"formula": "Ta2Se", "space_group": "P4/nmm", "property": "phonon spectrum", "method": {"name": "harmonic phonons by finite displacements in r²SCAN+rVV10", "program": "The DFT code for the forces and phonopy 4.13 for the interpolation, with our own scripts for the force constants and sums", "known_error": "In our tests on crystals that r²SCAN makes metals without moments, the entropy at 298 K was typically 2% from the measured one and at worst 13% too low (13 crystals), the highest optical frequency at Γ, without any longitudinal shift, typically 4% and at worst 14% (14), and the zone's boundary wasn't tested."}, "notes": ["The force constants are from frozen waves at 6 distinct wavevectors, on a superlattice that is at least 6 Å across. The softest waves were calculated again with more k-points.", "The electrons are smeared by 0.15 eV, which weakens any anomaly that comes from the Fermi surface.", "The sums over the modes are given whether or not the crystal survives to each temperature, and leave out anharmonicity, thermal expansion and the electrons' part.", "The k-points can move a metal's low modes far: in our tests a denser mesh raised one by half in one metal, and made a large imaginary one real in another.", "An instability that the Fermi surface causes between the calculated wavevectors could be missed, as could a weak one to a uniform strain.", "The Debye temperature is that of a Debye spectrum with the same mean frequency, and can lie far from the usual one, which rests on the sound waves.", "The dispersion's lines are in the reciprocal axes of the conventional cell, and run from Γ up to the wave that doubles the primitive cell. A point with * is interpolated, which is least sure for the lowest branches, and can make a real mode imaginary. On a superlattice under 10 Å across, a low mode with * can be off by half or more, as one was in our test of HfVGe.", "The values leave out spin–orbit coupling."], "caution": "Some of these results are doubtful; see the notes after them.", "values": {"has_imaginary_modes": false, "highest_frequency_cm-1": 217, "optical_frequencies_at_gamma_cm-1": [43, 43, 81, 81, 99, 163, 163, 165, 165, 172, 183, 183, 187, 190, 217], "frequencies_at_zone_boundary_cm-1": {"Z": [18, 18, 26, 34, 34, 81, 81, 96, 162, 162, 168, 168, 169, 178, 178, 184, 203, 211], "R": [86, 86, 113, 113, 119, 119, 135, 135, 136, 136, 142, 142, 185, 185, 196, 196, 210, 210], "X": [87, 87, 112, 112, 119, 119, 134, 134, 137, 137, 143, 143, 188, 188, 193, 193, 210, 210], "M": [114, 114, 120, 120, 135, 135, 140, 140, 149, 149, 181, 181, 188, 188, 201, 201, 204, 204], "A": [117, 117, 117, 117, 139, 139, 141, 141, 150, 150, 181, 181, 188, 188, 200, 200, 206, 206]}, "dispersion_cm-1": {"(ζ, 0, 0)": {"ζ = 0": [0, 0, 0, 43, 43, 81, 81, 99, 163, 163, 165, 165, 172, 183, 183, 187, 190, 217], "ζ = 1/8*": [18, 35, 48, 60, 67, 87, 89, 105, 156, 160, 163, 170, 179, 179, 182, 185, 191, 216], "ζ = 1/4*": [42, 69, 75, 89, 99, 100, 105, 128, 145, 154, 157, 169, 170, 183, 183, 189, 197, 215], "ζ = 3/8*": [67, 86, 98, 113, 113, 114, 122, 136, 139, 146, 150, 154, 172, 189, 190, 195, 202, 214], "ζ = 1/2": [87, 87, 112, 112, 119, 119, 134, 134, 137, 137, 143, 143, 188, 188, 193, 193, 210, 210]}, "(ζ, ζ, 0)": {"ζ = 0": [0, 0, 0, 43, 43, 81, 81, 99, 163, 163, 165, 165, 172, 183, 183, 187, 190, 217], "ζ = 1/8*": [31, 50, 62, 69, 83, 94, 95, 111, 149, 164, 166, 172, 175, 179, 181, 186, 191, 215], "ζ = 1/4*": [77, 87, 91, 102, 118, 120, 122, 136, 143, 166, 167, 171, 172, 178, 187, 194, 194, 208], "ζ = 3/8*": [108, 113, 113, 117, 123, 127, 140, 142, 148, 156, 174, 178, 184, 191, 197, 198, 198, 201], "ζ = 1/2": [114, 114, 120, 120, 135, 135, 140, 140, 149, 149, 181, 181, 188, 188, 201, 201, 204, 204]}, "(0, 0, ζ)": {"ζ = 0": [0, 0, 0, 43, 43, 81, 81, 99, 163, 163, 165, 165, 172, 183, 183, 187, 190, 217], "ζ = 1/8*": [6, 6, 10, 42, 42, 81, 81, 99, 163, 163, 165, 165, 172, 182, 182, 186, 193, 216], "ζ = 1/4*": [11, 11, 18, 39, 39, 81, 81, 98, 162, 162, 166, 166, 171, 181, 181, 185, 197, 215], "ζ = 3/8*": [16, 16, 24, 36, 36, 81, 81, 97, 162, 162, 167, 167, 170, 179, 179, 184, 201, 213], "ζ = 1/2": [18, 18, 26, 34, 34, 81, 81, 96, 162, 162, 168, 168, 169, 178, 178, 184, 203, 211]}}, "density_of_states": {"bin_width_cm-1": 20, "percent_of_modes": [0, 1, 2, 4, 8, 16, 12, 13, 15, 19, 9]}, "mean_frequency_cm-1": 145, "mean_frequency_by_element_cm-1": {"Ta": 136, "Se": 164}, "debye_temperature_of_the_mean_frequency_K": 279, "widest_gap_cm-1": 0, "zero_point_energy_meV_per_atom": 27.0, "vibrational_free_energy_meV_per_atom": {"50 K": 27, "100 K": 22, "200 K": 2, "298 K": -30, "600 K": -172, "1000 K": -419}, "vibrational_entropy_J_per_K_mol_atoms": {"50 K": 3.5, "100 K": 12.3, "200 K": 26.5, "298 K": 35.8, "600 K": 52.9, "1000 K": 65.5}, "isochoric_heat_capacity_J_per_K_mol_atoms": {"50 K": 7.9, "100 K": 17.4, "200 K": 22.6, "298 K": 23.9, "600 K": 24.7, "1000 K": 24.8}, "isochoric_specific_heat_at_298_K_J_per_g_K": 0.162, "mean_on_site_force_constant_N_per_m": {"Ta": 216, "Se": 132}, "rms_displacement_along_one_axis_at_298_K_Å": {"Ta": 0.065, "Se": 0.076}, "rms_displacement_along_one_axis_at_0_K_Å": {"Ta": 0.028, "Se": 0.038}, "rms_displacement_by_axis_at_298_K_Å": {"Ta": {"c": 0.073, "perpendicular to c": 0.06}, "Se": {"c": 0.085, "perpendicular to c": 0.072}}}, "measured": ["Measured: Debye temperature 271 K (layered tetragonal, tP6, ceramic, calorimetric, heat capacity)."], "structure": {"origin_choice": 2, "cell": {"a": 3.367, "c": 9.984}, "sites": [["Ta", "2c", 0.25, 0.25, 0.0763], ["Ta", "2c", 0.25, 0.25, 0.7605], ["Se", "2c", 0.25, 0.25, 0.3605]], "relaxed_in": "r²SCAN+rVV10", "starting_structure": "a measured one from the Crystallography Open Database"}, "ground_state": {"method": "r²SCAN+rVV10", "program": "dft", "energy_above_hull_meV_per_atom": 0, "magnetic_order": "none"}, "notes_on_the_results": {"notes": ["The zone's boundary is listed only where a wave doubles the cell. The softest mode there has 84% of its kinetic energy on Ta and 16% on Se, and moves the atoms mostly perpendicular to c. Ta moves furthest.", "The spectrum has no gap wider than 6 cm⁻¹.", "The displacements are rough, since they rest on long waves that slide layers, chains or molecules past one another.", "The remaining notes are on the crystal's structure and ground state.", "Learned potentials relaxed some other structures of this formula and put them higher, and DFT didn't calculate them, so one may still be lower."]}, "run_times": {"this_property": ["r²SCAN+rVV10 single point (6 atoms, 1,024 k-points): 42 s on 4 vCPUs (AMD EPYC).", "r²SCAN+rVV10 single point, 23 runs: from 7 s (6 atoms, 2,048 k-points) to 2.4 min (12 atoms, 512 k-points) on 16 vCPUs, summing to 21 min.", "phonopy, phonon spectrum and thermal properties from given force constants (6 atoms): 2 s on 4 vCPUs (AMD EPYC).", "phonopy, phonon density of states from given force constants (6 atoms): 2 s on 4 vCPUs (AMD EPYC).", "phonopy, phonon dispersion from given force constants (6 atoms): 2 s on 4 vCPUs (AMD EPYC).", "Together these used 5.7 vCPU-hours."]}}